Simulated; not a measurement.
{"formula": "Ti2Ru3Sb2", "space_group": "R3m", "property": "dielectric response", "method": {"name": "r²SCAN perturbation theory, at 0 K", "program": "dft", "known_error": "In our tests against measurements, in r²SCAN, electronic permittivities over 5, in transition metals' compounds, were typically 16% too high (12 crystals), and static ones over 40 were from 6 to 130% too high, the largest worst (8, mostly measured at room temperature)."}, "notes": ["In our tests on crystals that have gaps under 1.5 eV and no Pb or Bi, the electronic permittivity was up to 40% off.", "The indices and the reflectance, at normal incidence, hold well below the gap and above the vibrations, and the polarisability is by Clausius and Mossotti's relation. A single permittivity is a mean over directions, and the single index and the reflectance follow from the mean electronic permittivity. The principal indices are listed lowest first, and the birefringence is their spread.", "Tensors have x along a and y in the plane of a and b, and a Born tensor is that of the atom at its site's listed position, with a row for each direction of the field. An element's sites are numbered in the structure's order.", "The listed frequencies are harmonic, at Γ and transverse, with each degenerate set given once. Stability away from Γ wasn't calculated.", "The static permittivity is for a cell that keeps its shape, so it leaves out any part from a piezoelectric strain.", "The values leave out spin–orbit coupling."], "caution": "Some of these results are doubtful; see the notes after them.", "structure": {"cell": {"a": 4.375, "c": 21.272}, "sites": [["Ti", "3a", 0, 0, 0], ["Ti", "3a", 0, 0, 0.4925], ["Ru", "3a", 0, 0, 0.1241], ["Ru", "3a", 0, 0, 0.6186], ["Ru", "3a", 0, 0, 0.8724], ["Sb", "3a", 0, 0, 0.2528], ["Sb", "3a", 0, 0, 0.7426]], "relaxed_in": "r²SCAN", "starting_structure": "a calculated one from the Open Quantum Materials Database"}, "values": {"static_permittivity": 48.1, "electronic_permittivity": 24.5, "ionic_permittivity": 23.6, "refractive_index": 4.95, "principal_refractive_indices": [4.9, 4.975, 4.975], "birefringence": 0.075, "reflectance_below_the_gap": 0.441, "electronic_polarisability_Å3_per_formula_unit": 24.9, "static_permittivity_tensor": [[49.2, 0, 0], [0, 49.2, 0], [0, 0, 45.9]], "electronic_permittivity_tensor": [[24.7, 0, 0], [0, 24.7, 0], [0, 0, 24.0]], "born_charges_e": [{"site": "Ti1", "mean": 4.44, "tensor": [[3.76, 0, 0], [0, 3.76, 0], [0, 0, 5.81]]}, {"site": "Ti2", "mean": 5.21, "tensor": [[5.93, 0, 0], [0, 5.93, 0], [0, 0, 3.76]]}, {"site": "Ru1", "mean": -6.93, "tensor": [[-6.91, 0, 0], [0, -6.91, 0], [0, 0, -6.97]]}, {"site": "Ru2", "mean": -7.5, "tensor": [[-7.54, 0, 0], [0, -7.54, 0], [0, 0, -7.43]]}, {"site": "Ru3", "mean": -4.18, "tensor": [[-4.45, 0, 0], [0, -4.45, 0], [0, 0, -3.64]]}, {"site": "Sb1", "mean": 4.98, "tensor": [[5.71, 0, 0], [0, 5.71, 0], [0, 0, 3.53]]}, {"site": "Sb2", "mean": 3.98, "tensor": [[3.5, 0, 0], [0, 3.5, 0], [0, 0, 4.94]]}], "infrared_active_frequencies_cm-1": [119, 171, 171, 192, 209, 214, 220, 230, 231, 236, 238, 271], "permittivity_that_each_adds": [1.35, 0.4, 3.04, 2.57, 0.01, 0.0, 2.63, 2.2, 9.07, 2.01, 0.22, 0.13], "other_optical_frequencies_cm-1": [], "highest_polar_longitudinal_frequency_cm-1": 308}, "ground_state": {"method": "r²SCAN", "program": "dft", "energy_above_hull_meV_per_atom": 0, "magnetic_order": "none"}, "notes_on_the_results": {"notes": ["The k-mesh may be coarse for the vibrations. It wasn't refined further, since a small error in their forces would change the static permittivity by under 4%.", "The least direct gap is only 0.99 eV in r²SCAN, whose gaps are usually too narrow, so the electronic permittivity and the figures that grow with it may be too large. In our tests r²SCAN's ε∞ was 7% above measurement in GaAs, but 29% in Cu₂O, whose band edge has d states.", "Of the 23.6 that the ions add to the mean permittivity, 9.07 comes from the vibration at 231 cm⁻¹ (kinetic energy 64% Ti, 23% Ru and 13% Sb), 3.04 from that at 171 cm⁻¹ (55% Ru, 29% Sb and 16% Ti) and 2.63 from that at 220 cm⁻¹ (52% Ru and 47% Ti). The lowest vibration that adds 0.1 or more is at 119 cm⁻¹ (61% Sb and 37% Ru), and adds 1.35. The polar vibrations' mean frequency, weighted by what each adds and taken over inverse squares, is 200 cm⁻¹.", "The lowest optical vibration's kinetic energy is 61% Sb and 37% Ru, and the highest one's 90% Ti.", "The remaining notes are on the crystal's structure and ground state.", "Without spin–orbit coupling, a narrow gap in r²SCAN of a compound of Sb, Te, Hg or Tl can be too wide as well as too narrow."]}, "run_times": {"this_property": ["r²SCAN DFPT Γ-point phonons, permittivity and Born charges with their ground state (7 atoms, 196 k-points, further k-points of its own for the field's response): 39 s on 16 vCPUs (AMD EPYC)."]}}